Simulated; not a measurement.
{"formula": "Ag5Al7", "space_group": "Pmm2", "property": "relaxed structure and formation energy", "method": {"name": "r²SCAN", "program": "dft", "known_error": "On alloys and other crystals with few anions or none in our tests, it missed measured formation enthalpies by 0.05 eV per atom and volumes by 1.5% on average. Its competing phases and elements may have used any of our builds. Put on one zero, their energies agreed within 0.13 meV per atom in nine of ten, but about one magnetic run in fifty ended in another state."}, "notes": ["A learned potential took the relaxation's first steps, and DFT finished it. No distortion of lower symmetry was looked for, except any that an order of spins or orbitals brings, so the crystal may be unstable against one.", "The hull is built from a list of measured and predicted phases of these elements, in the same method. Most of those were relaxed by a learned potential and then loosely by DFT, which in a few left the potential's cell as it was.", "In our tests the cohesive energies of 22 transition metals missed by 0.4 eV per atom on average, and a compound carries its elements' errors in proportion.", "The states at the Fermi level are averaged over about 0.1 eV.", "A label such as Ag1 counts that element's sites, in the structure's order.", "The formation energy is relative to fcc Ag and fcc Al."], "values": {"formation_energy_eV_per_atom": -0.003, "energy_above_hull_meV_per_atom": 33, "cohesive_energy_eV_per_atom": 3.29, "band_gap_eV": 0.0, "states_at_fermi_level_per_eV_per_atom": 0.31, "unenhanced_sommerfeld_coefficient_mJ_per_K2_per_mol_of_atoms": 0.73, "density_g_per_cm3": 6.15, "volume_Å3_per_atom": 16.38, "magnetic_order": "none", "dimensions_of_bonding": 3, "is_polar": true, "nearest_neighbours_Å": {"Ag–Al": 2.76, "Al–Al": 2.83}, "neighbours": {"Ag1": "6 Al (4 at 2.76 and 2 at 2.85 Å) and 6 Ag (2 at 2.87 and 4 at 2.97 Å) [cuboctahedron]", "Ag2": "7 Al (2 at 2.76, 3 at 2.85 and 2 at 2.86 Å) and 5 Ag (1 at 2.82, 2 at 2.87 and 2 at 2.92 Å) [cuboctahedron]", "Ag3": "5 Al (2 at 2.78 and 3 at 2.82 Å) and 7 Ag (3 at 2.87, 2 at 2.92 and 2 at 2.97 Å) [cuboctahedron]", "Al1 and Al3": "6 Ag at 2.82 to 2.86 Å and 6 Al at 2.86 to 2.87 Å [cuboctahedron]", "Al2": "8 Al (4 at 2.83, 2 at 2.84 and 2 at 2.87 Å) and 4 Ag at 2.85 Å [cuboctahedron]", "Al4": "3 Ag (2 at 2.78 and 1 at 2.85 Å) and 9 Al at 2.83 to 2.92 Å [cuboctahedron]", "Al5": "4 Ag at 2.76 Å and 8 Al (2 at 2.84, 4 at 2.87 and 2 at 2.92 Å) [cuboctahedron]"}, "lowest_mixture_of_other_formulas": [{"formula": "AgAl", "space_group": "Pmmn", "share_of_atoms": 0.833, "formation_energy_eV_per_atom": -0.043, "structure_is_from": "Alexandria"}, {"formula": "Al", "share_of_atoms": 0.167}], "energy_above_that_mixture_meV_per_atom": 33}, "structure": {"cell": {"a": 2.872, "b": 8.52, "c": 8.035}, "sites": [["Ag", "1a", 0, 0, 0], ["Ag", "2g", 0, 0.3343, 0.467], ["Ag", "2h", 0.5, 0.1686, 0.7308], ["Al", "1a", 0, 0, 0.488], ["Al", "1d", 0.5, 0.5, 0.2164], ["Al", "1d", 0.5, 0.5, 0.7195], ["Al", "2g", 0, 0.333, 0.9707], ["Al", "2h", 0.5, 0.1668, 0.2342]], "relaxed_in": "r²SCAN", "before_relaxation": {"source": "a calculated one from the Alexandria database", "space_group": "Pmm2", "cell": {"a": 2.897, "b": 8.657, "c": 8.102}, "sites": [["Ag", "1a", 0, 0, 0], ["Ag", "2g", 0, 0.3333, 0.4653], ["Ag", "2h", 0.5, 0.1695, 0.7312], ["Al", "1a", 0, 0, 0.4883], ["Al", "1d", 0.5, 0.5, 0.2174], ["Al", "1d", 0.5, 0.5, 0.715], ["Al", "2g", 0, 0.3311, 0.9717], ["Al", "2h", 0.5, 0.1653, 0.2343]]}}, "notes_on_the_results": {"notes": ["Another structure of this formula, one from Alexandria in space group Amm2, lies 3 meV per atom above the crystal, which counts as a tie, and has nearly the same volume.", "No lower state came from starting with parallel spins."]}, "run_times": {"relaxation_and_ground_state": ["The learned potential PET-MAD, first guess at the structure, which DFT may not use (12 atoms): 14 s on 4 vCPUs (AMD EPYC).", "r²SCAN single point, 4 runs (12 atoms): from 12 s (162 k-points, light settings) to 22 s (162 k-points, spin-polarised, light settings) on 4 vCPUs (AMD EPYC), summing to 72 s.", "r²SCAN single point (12 atoms, 480 k-points): 11 s on 16 vCPUs (AMD EPYC).", "r²SCAN relaxation, 2 runs (12 atoms, 5 steps): 12 s (216 k-points) and 21 s (480 k-points) on 16 vCPUs (AMD EPYC).", "r²SCAN single point with band energies (12 atoms, 240 k-points, bands at 219 k-points): 16 s on 16 vCPUs (AMD EPYC).", "Together these used 22 vCPU-minutes."]}}